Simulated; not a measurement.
{"formula": "Ag8BiSe6", "space_group": "R-3", "property": "orbital make-up of the electronic states", "method": {"name": "r²SCAN, with Löwdin's projections of the states", "program": "our DFT code", "known_error": "In our tests on 61 crystals, our DFT code and VASP agreed within 0.05 eV on a centre and 1 point on a share nine times in ten, but another choice of orbitals often changes a share by 10 to 60% of itself, and typically moves a centre by 0.1 eV, or by 0.3 for an early metal's d and 0.7 for a metal's p."}, "notes": ["Our DFT code projects the states on free atoms' orbitals, made orthogonal by Löwdin's method, and our own script averages over energy, so counts and shares are approximate.", "A shell's centre is the mean energy of the middle 80% of its filled states, over all its element's atoms, and its marks are the means around their 10% and 90% points. Its count includes its share of the bonds, so a formally empty shell has one too.", "Energies are from the Fermi level, and states are counted down to −12 eV, or −17 for Bi 6s, Bi 6p and Se 4p. A shell may have gaps between its marks, so its centre is a mean and needn't be a level. Weight in a distant band can pull a mark far out, and the centre too.", "Densities of states are of both spins, and are converged to about 5%, except beside narrow peaks and in dips. Those at the Fermi level are averaged over about 0.1 eV, so beside a steep edge they take in its tail.", "The rest of the states lies in shells that aren't named, such as most elements' outer s, or in no orbital, as between the atoms. Most metals' empty p shells aren't projected on, so their neighbours' counts and shares take in part of that weight.", "These states are calculated without spin–orbit coupling, which would split Bi 6p and Se 4p."], "structure": {"cell": {"a": 7.416, "c": 22}, "sites": [["Ag", "6c", 0, 0, 0.4142], ["Ag", "18f", 0.038, 0.2603, 0.1422], ["Bi", "3a", 0, 0, 0], ["Se", "18f", 0.011, 0.6961, 0.7384]], "relaxed_in": "r²SCAN", "starting_structure": "a calculated one from the Alexandria database"}, "values": {"filled_shells": {"Ag 4d": {"electrons_per_atom": 9.8, "centre_eV": -3.84, "lower_mark_eV": -5.0, "upper_mark_eV": -2.4}, "Bi 6s": {"electrons_per_atom": 1.9, "centre_eV": -10.4, "lower_mark_eV": -13.6, "upper_mark_eV": -4.4}, "Bi 6p": {"electrons_per_atom": 2.3, "centre_eV": null, "lower_mark_eV": null, "upper_mark_eV": -1.3}, "Se 4p": {"electrons_per_atom": 4.7, "centre_eV": -2.38, "lower_mark_eV": -5.1, "upper_mark_eV": -0.3}}, "states_at_the_fermi_level_per_eV_per_atom": 0.67, "mean_states_per_eV_per_atom_in_ranges_from_the_fermi_level": {"−1.5 to 0 eV": 0.76, "−0.3 to 0 eV": 0.85, "0 to 0.3 eV": 0.22, "0 to 1.5 eV": 0.044}, "shares_at_the_fermi_level_percent": {"Se 4p": 72, "Ag 4d": 21, "Bi 6s": 2, "Bi 6p": 1, "the rest": 5}, "states_at_the_fermi_level_per_eV_per_atom_of_its_element": {"Ag 4d": 0.26, "Bi 6s": 0.24, "Bi 6p": 0.072, "Se 4p": 1.2}}, "ground_state": {"method": "r²SCAN", "program": "our DFT code", "energy_above_hull_meV_per_atom": 59, "magnetic_order": "none"}, "notes_on_the_results": {"notes": ["Part of Bi 6p lies far down, among the s bands, which pull its lower mark down to −10.6 eV, and can pull its centre too, which comes out at −3.94 eV, so neither is given as a value.", "Within 1.5 eV of the Fermi level the density of states, per eV and atom and averaged over about 0.1 eV, is highest (0.92) at −1.05 eV. Unaveraged, it is under 0.002, as in a gap or a very light band, from about +0.13 to +1.58 eV.", "The remaining notes are on the crystal's structure and ground state.", "The ground state's Fermi level lies about 0.1 eV below a gap of about 1.5 eV, with 1 hole between them for every 15 atoms."]}, "run_times": {"this_property": ["Our DFT code, r²SCAN single point with density of states (15 atoms, 6×6×6 k-mesh, 11×11×11 k-mesh for the density of states): 1.8 min on 16 vCPUs (Intel Xeon)."]}}